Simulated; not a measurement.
{"material": "amorphous Sr₀.₇Hf₀.₃O₁.₃ on monolayer MoS₂", "family": "amorphous insulators on monolayer channels", "design": {"channel": "MoS2", "host": "Sr", "guest": "Hf", "share": 0.3, "nitrogen": 0}, "what": "one periodic stack of amorphous Sr₀.₇Hf₀.₃O₁.₃ and monolayer MoS₂, with two interfaces", "formula": "Hf14Mo12Sr33H8O65S24", "method": "A stack is periodic, with one perfect trigonal prismatic sheet of 12 formula units between the two faces of a film of the insulator. The film was melted and quenched alone by the learned potential PET-MAD, with every mass set to 25 u, and four hydrogens on each face, which extra anions balance (two H₂O in an oxide). Restraints kept it within 21 Å, the anions apart, and each hydrogen on an anion near its face. That potential, with D3's dispersion, laid the sheet on the film and set the stack's height. Then r²SCAN+rVV10 relaxed its atoms for up to about eight steps at Γ, and r²SCAN at one other k-point lined up the sheet and the film's middle by the potentials at their atoms. The insulator's edges are medians over 6 cells of the glass alone, which PET-MAD quenched and r²SCAN relaxed. They are from PBE0 with 1/ε∞ of exact exchange, in one snapshot of PET-MAD's zero-point and 300 K vibrations. The sheet is cut from the 2H crystal, as r²SCAN+rVV10 relaxes that. Its edges are the free sheet's in HSE06, each moved as spin–orbit coupling moves r²SCAN's. The code is our DFT code, but for the crystal, the spin–orbit shifts and the glass's ε∞, which are VASP's.", "check_against_measurements": {"summary": "This method failed its check, against 20 barriers for holes by photoemission on MoS₂ and WS₂ of one or more layers. A change of insulator was 1.31 eV off (root mean square), where 0.5 was allowed and predicting no change gives 1.28. The values were 1.0 eV off, and the worst, one each of TiO₂ and ZnO, 2.5 eV. Three changes of channel on silica were 0.95 eV off, against 0.57. Six conduction edges by internal photoemission were from 0.4 eV too low to 1.4 eV too high. These figures are from before hydrogen was tethered to the anions in the melt. The channel's gap, which the barrier for electrons subtracts, is unchecked, as are the density, the permittivity and the bonds.", "properties": {}}, "caveats": ["The barriers rest on the dipoles of the film's faces, which the potential and the assumed amount of hydrogen set, and the standard errors leave that out. The potential feels no long-range field, and nothing keeps a film unpolarised. So a stack's barriers are for the film's middle, between faces whose own can differ by 2 eV. An insulator that is grown on a sheet may meet it quite differently, and its screening of the sheet's gap isn't included.", "A stack has a gap if r²SCAN gives it over 0.3 eV at its one k-point. The others are averaged in, and the mean is unsound if they are the majority.", "By our own rule, a cell is partly crystallised if its cations' strongest Bragg peak is over half a perfect crystal's. Glassy ones have 0.15 to 0.4 of it, and some lie between.", "The hybrid's gaps of these glasses can miss those of real films by about 2 eV either way. Silica's is 9.9 eV against a measured 8.9 (Afanas'ev and Stesmans, 2000).", "The quick quench leaves defects in some films, such as molecules of water, or silicon with under four anions."], "this_stack": {"electron_barrier_ev": null, "hole_barrier_ev": null, "r2scan_gap_at_one_k_point_ev": 0.063}, "mean_of_all_stacks": {"electron_barrier_ev": null, "hole_barrier_ev": null, "percent_with_a_gap": 25.0}, "partly_crystallised": false, "strongest_bragg_peak_of_the_cations": 0.224, "closest_pair_across_without_hydrogen": {"atoms": "S–O", "angstrom": 3.07}, "hydrogens_on_no_anion": 0, "quench_ps": 13.8, "structure_from_learned_potential": {"lattice_angstrom": [[11.0, 0.0, 0.0], [-5.5, 9.526, 0.0], [0.0, 0.0, 25.434]], "sites_fractional": [["Mo", 0.1691, 0.6531, 0.066], ["S", 0.8372, 0.3195, 0.0056], ["S", 0.8348, 0.3204, 0.1281], ["Mo", 0.3359, 0.9881, 0.0652], ["S", 0.0026, 0.6536, 0.0049], ["S", 0.0016, 0.6537, 0.1267], ["Mo", 0.1696, 0.1542, 0.066], ["S", 0.8346, 0.8232, 0.0067], ["S", 0.8356, 0.8205, 0.1272], ["Mo", 0.3347, 0.4868, 0.0666], ["S", 0.0021, 0.1546, 0.0072], ["S", 0.0049, 0.155, 0.1286], ["Mo", 0.5032, 0.8213, 0.0664], ["S", 0.1679, 0.4863, 0.0055], ["S", 0.17, 0.4887, 0.1282], ["Mo", 0.5024, 0.3204, 0.0643], ["S", 0.1685, 0.9876, 0.0043], ["S", 0.1706, 0.9877, 0.1266], ["Mo", 0.6679, 0.653, 0.0663], ["S", 0.3341, 0.3211, 0.0043], ["S", 0.3382, 0.3206, 0.1263], ["Mo", 0.8364, 0.9897, 0.0676], ["S", 0.5017, 0.6534, 0.0057], ["S", 0.502, 0.6542, 0.1278], ["Mo", 0.6695, 0.1545, 0.0665], ["S", 0.3357, 0.82, 0.0048], ["S", 0.3361, 0.8225, 0.1262], ["Mo", 0.8351, 0.4858, 0.0658], ["S", 0.5038, 0.1532, 0.0042], ["S", 0.5014, 0.1551, 0.1261], ["Mo", 0.0032, 0.8217, 0.0662], ["S", 0.6708, 0.489, 0.0039], ["S", 0.6671, 0.4848, 0.1258], ["Mo", 0.0031, 0.3211, 0.0677], ["S", 0.6709, 0.9889, 0.0058], ["S", 0.6684, 0.9884, 0.1279], ["O", 0.0098, 0.6818, 0.7893], ["Sr", 0.7675, 0.2303, 0.2623], ["Sr", 0.6202, 0.8599, 0.5146], ["Sr", 0.7374, 0.8536, 0.836], ["Sr", 0.5386, 0.2099, 0.7964], ["Sr", 0.7629, 0.9937, 0.3697], ["O", 0.0563, 0.5546, 0.3928], ["O", 0.9329, 0.9005, 0.7826], ["O", 0.7833, 0.7736, 0.4896], ["Hf", 0.9566, 0.2134, 0.6291], ["O", 0.5282, 0.7029, 0.3444], ["O", 0.4973, 0.0935, 0.7079], ["O", 0.2147, 0.1108, 0.7667], ["Hf", 0.8752, 0.2562, 0.8345], ["Sr", 0.847, 0.8414, 0.6164], ["O", 0.9757, 0.1818, 0.8855], ["O", 0.3024, 0.3598, 0.2443], ["O", 0.9299, 0.5926, 0.6932], ["O", 0.033, 0.9906, 0.2695], ["Sr", 0.2556, 0.1287, 0.2411], ["Sr", 0.2063, 0.2627, 0.8388], ["O", 0.7666, 0.2007, 0.6185], ["Hf", 0.4179, 0.055, 0.3366], ["O", 0.5674, 0.3858, 0.7377], ["O", 0.775, 0.5354, 0.362], ["O", 0.0563, 0.456, 0.8216], ["O", 0.6466, 0.5912, 0.2385], ["Sr", 0.4699, 0.7571, 0.6762], ["O", 0.0486, 0.7494, 0.3108], ["O", 0.8299, 0.8276, 0.3457], ["Hf", 0.0026, 0.5086, 0.7497], ["Hf", 0.1822, 0.425, 0.2754], ["O", 0.2372, 0.4173, 0.3469], ["O", 0.4659, 0.2881, 0.6071], ["O", 0.3837, 0.9402, 0.2675], ["O", 0.434, 0.5097, 0.6766], ["O", 0.2718, 0.131, 0.4968], ["Hf", 0.8857, 0.7254, 0.7381], ["Sr", 0.7269, 0.1101, 0.725], ["O", 0.1151, 0.3913, 0.5871], ["O", 0.212, 0.6274, 0.728], ["O", 0.6671, 0.9637, 0.2764], ["O", 0.9517, 0.0873, 0.5698], ["Sr", 0.7188, 0.3925, 0.6619], ["O", 0.5212, 0.4061, 0.4062], ["O", 0.8078, 0.3379, 0.7708], ["O", 0.4307, 0.8825, 0.3646], ["O", 0.5497, 0.7476, 0.7634], ["O", 0.5195, 0.7901, 0.8893], ["Sr", 0.2234, 0.2312, 0.5711], ["O", 0.7938, 0.4792, 0.2469], ["Hf", 0.4756, 0.8171, 0.2969], ["Sr", 0.0008, 0.3006, 0.3985], ["Hf", 0.5559, 0.5628, 0.7516], ["O", 0.0265, 0.8854, 0.6894], ["O", 0.5963, 0.7442, 0.6006], ["Sr", 0.274, 0.2413, 0.4131], ["Sr", 0.4879, 0.0582, 0.6109], ["Sr", 0.6793, 0.6597, 0.4098], ["Sr", 0.4916, 0.4649, 0.3113], ["O", 0.1804, 0.395, 0.4644], ["O", 0.9937, 0.2266, 0.2768], ["Sr", 0.9809, 0.9965, 0.4776], ["O", 0.7469, 0.2923, 0.878], ["Sr", 0.5277, 0.3096, 0.511], ["Hf", 0.0259, 0.0581, 0.7294], ["Sr", 0.3691, 0.2309, 0.6921], ["Sr", 0.3323, 0.9498, 0.4703], ["O", 0.5564, 0.242, 0.3096], ["Sr", 0.2566, 0.8796, 0.7236], ["Sr", 0.3368, 0.6764, 0.817], ["O", 0.9221, 0.7874, 0.8913], ["O", 0.8147, 0.3108, 0.3508], ["Sr", 0.143, 0.9212, 0.8394], ["Sr", 0.9537, 0.6293, 0.4665], ["O", 0.1353, 0.2008, 0.6665], ["Hf", 0.2403, 0.5254, 0.5221], ["O", 0.7501, 0.3786, 0.4616], ["Sr", 0.0978, 0.6075, 0.6233], ["O", 0.5448, 0.0711, 0.5228], ["Sr", 0.798, 0.8426, 0.2533], ["O", 0.026, 0.0866, 0.3857], ["O", 0.7165, 0.6707, 0.6926], ["O", 0.032, 0.4898, 0.2699], ["Sr", 0.5314, 0.0157, 0.8864], ["Hf", 0.9486, 0.5476, 0.3311], ["O", 0.357, 0.1604, 0.8751], ["O", 0.3861, 0.7027, 0.4854], ["Hf", 0.5408, 0.5408, 0.6063], ["Sr", 0.1714, 0.7377, 0.2365], ["Sr", 0.7924, 0.2205, 0.517], ["Sr", 0.3057, 0.6309, 0.3981], ["O", 0.9999, 0.1949, 0.7757], ["O", 0.8072, 0.0733, 0.4562], ["O", 0.7151, 0.5441, 0.5902], ["O", 0.3988, 0.4761, 0.5485], ["O", 0.4886, 0.137, 0.4094], ["O", 0.2566, 0.0811, 0.3363], ["O", 0.0805, 0.863, 0.4214], ["Sr", 0.8385, 0.547, 0.8607], ["Hf", 0.0388, 0.9232, 0.3497], ["O", 0.9862, 0.3723, 0.6871], ["Sr", 0.2083, 0.4063, 0.7195], ["O", 0.8619, 0.0328, 0.6786], ["O", 0.3141, 0.8255, 0.6371], ["O", 0.3206, 0.6429, 0.2621], ["O", 0.3713, 0.4642, 0.7931], ["O", 0.7256, 0.6281, 0.7991], ["O", 0.7081, 0.0641, 0.8186], ["O", 0.3503, 0.9094, 0.8195], ["Hf", 0.6585, 0.3316, 0.3905], ["O", 0.1094, 0.6056, 0.5268], ["H", 0.7276, 0.5212, 0.2416], ["H", 0.8575, 0.512, 0.2176], ["H", 0.5839, 0.5561, 0.2089], ["H", 0.0086, 0.145, 0.276], ["H", 0.3802, 0.1931, 0.9107], ["H", 0.9612, 0.1794, 0.9227], ["H", 0.5063, 0.74, 0.9216], ["H", 0.9259, 0.8068, 0.9282]]}, "structure_after_r2scan": {"lattice_angstrom": [[11.0, 0.0, 0.0], [-5.5, 9.526, 0.0], [0.0, 0.0, 25.434]], "sites_fractional": [["Mo", 0.1708, 0.624, 0.0683], ["S", 0.8388, 0.2905, 0.0071], ["S", 0.8365, 0.2911, 0.1302], ["Mo", 0.3378, 0.9578, 0.0678], ["S", 0.0037, 0.625, 0.0071], ["S", 0.0025, 0.6224, 0.1294], ["Mo", 0.171, 0.1241, 0.0689], ["S", 0.8362, 0.7923, 0.0094], ["S", 0.8359, 0.7892, 0.1308], ["Mo", 0.3366, 0.4581, 0.0685], ["S", 0.0035, 0.1235, 0.009], ["S", 0.0057, 0.1254, 0.1314], ["Mo", 0.5044, 0.7914, 0.0682], ["S", 0.1693, 0.4567, 0.0073], ["S", 0.1718, 0.4589, 0.1306], ["Mo", 0.5049, 0.291, 0.0666], ["S", 0.1691, 0.9569, 0.0073], ["S", 0.1723, 0.9573, 0.1301], ["Mo", 0.6695, 0.6231, 0.0688], ["S", 0.3354, 0.2908, 0.0066], ["S", 0.3408, 0.2926, 0.1283], ["Mo", 0.8375, 0.9585, 0.0702], ["S", 0.5038, 0.6239, 0.0073], ["S", 0.5026, 0.6243, 0.1296], ["Mo", 0.6716, 0.1246, 0.0685], ["S", 0.3373, 0.7906, 0.0067], ["S", 0.3383, 0.7921, 0.1291], ["Mo", 0.8364, 0.4563, 0.0679], ["S", 0.5052, 0.1233, 0.0062], ["S", 0.504, 0.1255, 0.129], ["Mo", 0.0034, 0.791, 0.0692], ["S", 0.6722, 0.4593, 0.0059], ["S", 0.669, 0.4548, 0.1287], ["Mo", 0.0044, 0.2913, 0.0697], ["S", 0.6729, 0.9584, 0.0075], ["S", 0.6692, 0.9576, 0.1304], ["O", 0.0025, 0.6865, 0.787], ["Sr", 0.7798, 0.2544, 0.263], ["Sr", 0.5946, 0.8385, 0.5177], ["Sr", 0.7277, 0.8566, 0.8323], ["Sr", 0.5255, 0.2018, 0.793], ["Sr", 0.7578, 0.0139, 0.3673], ["O", 0.0718, 0.5757, 0.3917], ["O", 0.923, 0.9008, 0.7799], ["O", 0.8101, 0.7602, 0.4948], ["Hf", 0.9522, 0.222, 0.6264], ["O", 0.5426, 0.7296, 0.3288], ["O", 0.4952, 0.0957, 0.705], ["O", 0.2069, 0.1076, 0.765], ["Hf", 0.8758, 0.2637, 0.8354], ["Sr", 0.8462, 0.8498, 0.6129], ["O", 0.98, 0.1939, 0.8878], ["O", 0.3153, 0.3888, 0.2391], ["O", 0.9274, 0.5983, 0.6909], ["O", 0.0274, 0.993, 0.268], ["Sr", 0.247, 0.1469, 0.2398], ["Sr", 0.2001, 0.2584, 0.8378], ["O", 0.7667, 0.215, 0.612], ["Hf", 0.4273, 0.0829, 0.333], ["O", 0.5563, 0.3839, 0.7381], ["O", 0.7914, 0.5582, 0.3723], ["O", 0.0595, 0.4589, 0.8182], ["O", 0.64, 0.5882, 0.2344], ["Sr", 0.4615, 0.7694, 0.6793], ["O", 0.0481, 0.766, 0.3137], ["O", 0.8358, 0.848, 0.3517], ["Hf", 0.9974, 0.5149, 0.7482], ["Hf", 0.1956, 0.4573, 0.2695], ["O", 0.2528, 0.4519, 0.3411], ["O", 0.4756, 0.312, 0.6098], ["O", 0.3861, 0.9689, 0.2624], ["O", 0.4202, 0.5139, 0.6809], ["O", 0.3029, 0.1572, 0.502], ["Hf", 0.8742, 0.725, 0.7353], ["Sr", 0.7345, 0.129, 0.724], ["O", 0.1127, 0.3994, 0.5866], ["O", 0.2066, 0.6335, 0.7263], ["O", 0.6792, 0.9891, 0.2657], ["O", 0.9494, 0.0958, 0.5669], ["Sr", 0.7149, 0.4001, 0.6595], ["O", 0.5287, 0.4265, 0.4091], ["O", 0.804, 0.3513, 0.7756], ["O", 0.4596, 0.9174, 0.3553], ["O", 0.5429, 0.7471, 0.7645], ["O", 0.5117, 0.7925, 0.8914], ["Sr", 0.2228, 0.2421, 0.5716], ["O", 0.7986, 0.496, 0.2509], ["Hf", 0.4862, 0.848, 0.2856], ["Sr", 0.0298, 0.3293, 0.3914], ["Hf", 0.5437, 0.5599, 0.7522], ["O", 0.0138, 0.8869, 0.6868], ["O", 0.5926, 0.7532, 0.606], ["Sr", 0.2834, 0.2468, 0.4183], ["Sr", 0.4824, 0.0683, 0.6073], ["Sr", 0.6795, 0.6833, 0.4138], ["Sr", 0.492, 0.4757, 0.3128], ["O", 0.1564, 0.356, 0.4716], ["O", 0.0093, 0.2558, 0.2721], ["Sr", 0.9758, 0.0044, 0.4769], ["O", 0.7608, 0.3023, 0.8853], ["Sr", 0.5517, 0.3781, 0.5153], ["Hf", 0.0172, 0.0592, 0.7271], ["Sr", 0.3608, 0.2317, 0.6911], ["Sr", 0.3378, 0.9737, 0.471], ["O", 0.5672, 0.271, 0.3096], ["Sr", 0.2446, 0.8825, 0.7212], ["Sr", 0.3269, 0.6754, 0.8169], ["O", 0.9182, 0.7831, 0.8918], ["O", 0.8206, 0.3249, 0.3538], ["Sr", 0.1324, 0.9185, 0.8369], ["Sr", 0.9594, 0.643, 0.4667], ["O", 0.1305, 0.2069, 0.6659], ["Hf", 0.2382, 0.5183, 0.5181], ["O", 0.7473, 0.3782, 0.4655], ["Sr", 0.0998, 0.6128, 0.6199], ["O", 0.5369, 0.0242, 0.524], ["Sr", 0.7857, 0.8348, 0.2604], ["O", 0.0318, 0.11, 0.3847], ["O", 0.7018, 0.6563, 0.6887], ["O", 0.0368, 0.5122, 0.2696], ["Sr", 0.5231, 0.0169, 0.8841], ["Hf", 0.9533, 0.565, 0.3336], ["O", 0.3534, 0.155, 0.8756], ["O", 0.3955, 0.6642, 0.4723], ["Hf", 0.5395, 0.5529, 0.6145], ["Sr", 0.1662, 0.7661, 0.2374], ["Sr", 0.7771, 0.1946, 0.5127], ["Sr", 0.3242, 0.672, 0.3884], ["O", 0.99, 0.1919, 0.7763], ["O", 0.7665, 0.0133, 0.4566], ["O", 0.7087, 0.5557, 0.5854], ["O", 0.3992, 0.4922, 0.5545], ["O", 0.4903, 0.152, 0.4073], ["O", 0.2626, 0.1062, 0.3333], ["O", 0.0985, 0.8967, 0.4212], ["Sr", 0.8278, 0.5452, 0.8561], ["Hf", 0.045, 0.9464, 0.3502], ["O", 0.9714, 0.3694, 0.688], ["Sr", 0.1955, 0.4064, 0.7222], ["O", 0.8568, 0.0402, 0.6763], ["O", 0.3074, 0.8364, 0.6356], ["O", 0.322, 0.6725, 0.2532], ["O", 0.364, 0.4638, 0.7955], ["O", 0.7191, 0.632, 0.797], ["O", 0.7027, 0.0749, 0.8186], ["O", 0.3444, 0.9115, 0.8178], ["Hf", 0.6644, 0.349, 0.3942], ["O", 0.1323, 0.6235, 0.5223], ["H", 0.7255, 0.5275, 0.2406], ["H", 0.8734, 0.5338, 0.2253], ["H", 0.5558, 0.5382, 0.2136], ["H", 0.0121, 0.168, 0.2728], ["H", 0.3801, 0.2013, 0.9093], ["H", 0.9631, 0.1975, 0.9247], ["H", 0.5016, 0.735, 0.9213], ["H", 0.9181, 0.8061, 0.9281]]}, "definitions": "The barrier for holes is the channel's valence edge less the insulator's, and that for electrons is the insulator's conduction edge less the channel's. By our own rule, the glass's valence edge passes over one filled level for every 20 anions, which in oxides usually puts it 0.2 to 0.7 eV under the highest, and with nitrogen can put it further. Its conduction edge passes over up to as many empty levels that are spread over fewer than ten atoms.", "notes_on_the_results": {"why_null": "Most of this design's stacks have no gap, so charge can cross their interfaces and pin the line-up. The mean barriers are left null, as are those of each stack with no gap."}, "run_times": ["r²SCAN and HSE06 on the channel in our DFT code, 2 runs (3 to 12 atoms): 8 to 30 s each on 16 vCPUs (AMD EPYC, Intel Xeon).", "melt, quench and vibrations of the glass with PET-MAD, 6 runs (99 atoms): 1,727 to 2,499 s each on 4 vCPUs (AMD EPYC).", "r²SCAN relaxation of the glass in our DFT code, 6 runs (99 atoms): 224 to 1,028 s each on 16 vCPUs (AMD EPYC, Intel Xeon).", "levels of the glass in our DFT code, once with HSE06 and twice with dielectric-dependent PBE0, 6 runs (99 atoms): 492 to 1,170 s each on 16 vCPUs (AMD EPYC, Intel Xeon).", "melt and quench of the film with PET-MAD, 16 runs (120 atoms): 1,386 to 1,909 s each on 4 vCPUs (AMD EPYC).", "relaxation of the sheet on the film with PET-MAD and D3, 16 runs (156 atoms): 379 to 689 s each on 4 vCPUs (AMD EPYC).", "r²SCAN+rVV10 relaxation of the stack in our DFT code, 16 runs (156 atoms): 99 to 565 s each on 16 vCPUs (AMD EPYC, Intel Xeon)."]}